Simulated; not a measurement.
{"material": "amorphous Sn₇₉Ge₁₆Ga₅ oxide", "nominal_atomic_percent": {"Ga": 1.68, "Ge": 5.38, "O": 66.39, "Sn": 26.55}, "how_its_cells_were_made": "The learned potential PET-MAD-S 1.6 cooled 6 melts of about 99 atoms (starting temperature 3200 to 3600 K) at 70 to 80 K/ps, with its pressure corrected to DFT's, to 45% of their starting temperature, and then to 300 K in a few ps. VASP, in r²SCAN+rVV10 without spin, then relaxed each glass's atoms and volume at 0 K. Springs kept the hot anions from pairing. So fast a quench leaves more disorder than a real glass has, and the composition may really crystallise or unmix.", "cell": "Number 1 of 6. One cell's values scatter about the glass's.", "atoms_in_the_cell": {"Ga": 2, "Ge": 5, "O": 65, "Sn": 26}, "structure": {"method": "A learned potential's quench, last relaxed in r²SCAN+rVV10 by our DFT code.", "cubic_cell_side_angstrom": 10.703, "positions_angstrom": {"Ga": [[6.61, 1.41, 4.41], [2.54, 8.88, 7.32]], "Ge": [[5.4, 0.3, 7.36], [7.49, 3.1, 0.49], [9.81, 6.35, 9.63], [5.95, 4.8, 9.25], [10.48, 3.13, 10.52]], "O": [[0.87, 4.99, 6.51], [4.63, 1.87, 7.62], [6.93, 2.28, 6.09], [3.36, 7.38, 8.24], [3.22, 9.02, 5.57], [4.63, 4.8, 8.05], [2.09, 6.04, 1.42], [10.61, 1.4, 4.74], [9.21, 6.14, 4.97], [3.44, 2.75, 10.15], [0.97, 6.54, 3.94], [2.49, 0.5, 8.72], [2.11, 4.51, 8.91], [5.21, 0.45, 10.3], [5.49, 0.15, 5.61], [6.91, 3.87, 8.04], [9.57, 10.36, 9.63], [9.2, 3.57, 6.23], [3.99, 8.57, 10.64], [10.07, 3.78, 3.71], [8.14, 0.18, 3.84], [3.24, 3.67, 6.45], [9.15, 6.22, 8.02], [3.83, 3.43, 1.95], [8.15, 7.96, 3.0], [10.68, 8.76, 2.03], [0.36, 7.59, 9.53], [1.55, 7.35, 6.49], [9.65, 8.45, 5.63], [1.21, 2.06, 7.1], [3.99, 6.33, 3.24], [7.02, 0.47, 7.95], [9.82, 2.74, 8.81], [9.74, 6.11, 2.28], [7.78, 2.73, 3.67], [6.44, 5.08, 5.62], [7.79, 4.86, 0.33], [1.79, 3.79, 4.09], [5.05, 2.72, 4.56], [1.49, 9.76, 0.37], [6.44, 6.45, 9.22], [0.93, 9.87, 7.32], [2.79, 0.72, 3.98], [7.01, 5.48, 3.19], [3.1, 8.77, 2.85], [9.22, 2.77, 1.11], [0.96, 1.88, 10.09], [10.46, 4.92, 10.34], [7.69, 1.92, 9.84], [0.82, 9.4, 4.22], [1.11, 3.6, 1.19], [0.15, 0.9, 2.03], [8.82, 7.38, 0.04], [9.48, 0.71, 7.1], [5.8, 3.57, 10.48], [4.28, 5.77, 10.7], [6.59, 2.08, 1.61], [3.94, 6.33, 5.69], [5.59, 0.21, 3.02], [6.03, 7.65, 1.57], [3.26, 0.66, 1.42], [6.81, 8.91, 9.29], [5.75, 8.46, 4.21], [4.43, 9.63, 7.95], [7.98, 10.07, 1.04]], "Sn": [[4.78, 2.03, 0.81], [3.24, 10.44, 10.36], [1.53, 10.26, 2.43], [4.29, 10.0, 4.23], [8.2, 2.33, 7.69], [7.32, 10.65, 9.96], [10.01, 7.73, 3.64], [0.66, 4.98, 2.58], [0.24, 0.8, 8.56], [7.78, 6.46, 1.55], [5.64, 6.44, 4.38], [8.21, 4.43, 4.64], [3.97, 7.17, 1.42], [10.33, 6.63, 6.53], [7.01, 9.51, 2.66], [9.43, 1.74, 3.04], [3.3, 2.64, 3.68], [2.78, 2.57, 8.26], [5.36, 3.54, 6.51], [10.29, 8.94, 0.11], [2.8, 5.59, 7.29], [0.4, 3.23, 5.62], [2.72, 4.5, 0.2], [10.46, 10.31, 5.71], [5.16, 7.93, 9.09], [2.62, 7.4, 4.54]]}}, "density": {"method": "The volume that VASP's r²SCAN+rVV10 gave after the learned potential's quench.", "known_error": "It was 4% from the measured density (root mean square) in 45 oxide glasses and dense films.", "g_per_cm3": 6.27}, "thermal_conductivity": {"method": "Calculated by the harmonic theory of Allen and Feldman, in r²SCAN+rVV10 without spin, by our plane-wave PAW DFT code. That relaxed the cell's atoms again at its volume, to 0.003 eV/Å, and found its force constants by perturbation theory, at 500 eV and Γ. They were interpolated to 4×4×4 wavevectors, with the long-ranged forces of the Born charges. A mode's diffusivity sums its couplings to the others by the heat flux, and we gave that sum's delta function a Gaussian's standard deviation of 1.1 meV, which is four spacings of the lower half of the modes. The modes have Bose–Einstein statistics, and the structure is frozen at every temperature. Anharmonicity, the long free paths of sound waves, any electrons' heat and a film's interfaces are left out.", "known_error": "It usually reads low, and it failed its check on films. For about 55 bulk oxide glasses at room temperature, it gave a median 0.8 of the measured value, and 0.65 to 1.1 for eight in ten. About a quarter of those were measured as diffusivities, which we multiplied by our own heat capacities. For 19 oxide and nitride films the median was 0.8 too, but that range was 0.5 to 1.6, and it predicted the changes between one laboratory's films no better than assuming none. In–Zn and In–Ga–Zn oxides read 0.45 to 0.75, and no oxide of Hf or Zr could be checked. Other temperatures are nearly unchecked, and the cold values can be much lower still, as Si₃N₄'s was at 100 K.", "at_300_k_w_per_m_k": 0.81, "along_x_y_and_z_at_300_k_w_per_m_k": [0.833, 0.807, 0.788], "by_temperature_w_per_m_k": {"100 K": 0.428, "150 K": 0.579, "200 K": 0.684, "250 K": 0.758, "300 K": 0.81, "400 K": 0.874, "500 K": 0.909, "600 K": 0.93}}, "dielectric_response": {"method": "Perturbation theory in r²SCAN+rVV10 by our DFT code, on a shifted 2×2×2 mesh, with the ions' part from the harmonic modes at Γ. One soft mode can dominate that part in a cell.", "known_error": "These weren't themselves checked against measurements. In 356 oxide cells both constants were a median 2% above those of a method in VASP, whose static constant erred by about 25% against measured oxides. That one was 1.6 to 1.8 times too high for five of nine films with much La or Zr, and only 0.4 to 0.6 of the four highest measured constants, those of Nb₂O₅, SrTa₂O₆, LaLuO₃ and a bismuth borate.", "electronic_dielectric_constant": 4.21, "static_dielectric_constant": 15.6, "mean_born_charges_e": {"Ga": 3.38, "Ge": 3.72, "O": -2.05, "Sn": 4.15}}, "run_times": ["r²SCAN+rVV10 relaxation, perturbation theory with a field and Allen–Feldman sums in our DFT code (98 atoms): 627 s on 16 vCPUs (AMD EPYC)."]}